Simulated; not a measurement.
{"fragment": "Al(CH2CHCH2)", "formula": "AlC3H5", "face": "CoAl(110)", "about": "Part of a network of reactions for the thermal atomic layer deposition of CoAl on itself. The slab was cut from the crystal at rev-vdW-DF2's lattice (a = 2.839 Å), and is 6.2 Å thick, with its lowest 50% of atoms held and Al and Co outermost. It's the face that NiAl and RhAl have lowest in rev-vdW-DF2, and its surface energy is 5% above that of CoAl's own lowest, (210), at the middle of the film's range of chemical potentials. In rev-vdW-DF2's tests of this slab with Cl, CO and an adatom, a finer k-mesh than the energies' moved an energy of adsorption by up to 0.02 eV (0.8%), a wider cell (where the site was the same) by 0.006 eV (0.3%), and more held layers by 0.04 eV (1.9%), where the percentages are of those energies' mean size. The clean slab has no moment in rev-vdW-DF2, but r²SCAN+rVV10 has a magnetic state that is 41 meV an atom lower, which isn't used.", "method": "Plane-wave PAW DFT. rev-vdW-DF2 made the structures and vibrations, from starts that learned potentials proposed, and r²SCAN+rVV10, optB88-vdW and RPBE are single points on those structures. optB88-vdW is close kin to rev-vdW-DF2, so their agreement shows little, and RPBE has no dispersion, so it binds large fragments too weakly. A star marks what is adsorbed. Each fragment is alone in its cell on a clean face, where a film that grows is crowded and rough. Energies are electronic, with no zero-point energy unless they say so. The slab is Al32Co32, with its lowest 32 atoms held, in a cell of 0.91 nm² by 22.5 Å, with a dipole correction. Its k-mesh is 2×2 shifted for structures and 3×3 shifted for energies, which are extrapolated from a Gaussian smearing of 0.2 eV. Each energy had a search for lower electronic states. rev-vdW-DF2's also tested for a magnet, and the other methods have spin only where it found one. Free molecules and solids were relaxed in rev-vdW-DF2 too, in cells and meshes of their own, and each method has one cutoff for them and the slab. Atoms count as bonded within 1.22 times the sum of their covalent radii plus 0.1 Å, and hollows of different stacking aren't told apart. Wavenumbers are with the slab held still, so by the reduced mass the stretch of a bond to one of its atoms is too low, by up to about half where that atom is much the lighter.", "search": "The learned potential PET-MAD relaxed 112 starts, which were made by docking it at random sites. It then tried 64 changes to the lowest. Another learned potential relaxed 144 more starts. DFT relaxed 5 of the proposed structures.", "known_errors": ["Against 9 binding energies of H, O and small molecules on Ru, Rh and Ir, derived from measurements, the mean absolute error was 0.33 eV (29% of the mean size) in rev-vdW-DF2, 0.49 (43%) in r²SCAN+rVV10, 0.33 (29%) in optB88-vdW and 0.29 (25%) in RPBE. In rev-vdW-DF2, all of them were too strong. RPBE's error is mostly that of NH₃ and two alkanes, which it binds too weakly or not at all. In rev-vdW-DF2, 7 differences between them of over 0.2 eV (0.61 on average) were 25% off, and 100% had the right sign. So rev-vdW-DF2 missed our pass mark (0.2 eV and 25%, with differences under 50% off and 85% right in sign). Trends between faces are barely tested. No measured case had a halogen, a precursor or a large ligand, or was on Mo or a compound.", "In all 26 whole reactions that were checked against tabulated enthalpies (of metal halides, carbonyls and RuO₄), all four methods put the way from the gaseous precursor to the film too far uphill, by a mean 1.6 to 1.9 eV a molecule (47% to 57% of the mean size). Their spread doesn't show this error, and how it's shared among the steps is unknown.", "A random 75 early fragments were searched again, about three times as hard and from another seed. In rev-vdW-DF2 that found a state over 0.1 eV lower (3% of a mean formation energy) in 6 of them, by at most 0.8 eV. The larger ones among them had had about 50 to 65 starts on PET-MAD, where later ones have 112."], "first_starts_that_became_something_else_on_PET-MAD": {"Al* + CH2CHCH2*": 1}, "formation_energy_eV": {"reaction": "Al(solid) + 3 CH4(g) → Al(CH2CHCH2)* + 3.5 H2(g)", "rev-vdW-DF2": 1.24, "r²SCAN+rVV10": 1.3, "optB88-vdW": 1.31, "RPBE": 2.5, "range": "1.26 eV, 79% of their mean size (0.07 eV without RPBE)", "signs": "agree"}, "in_rev-vdW-DF2": {"bonded": "Al to 2 Al and 2 Co; C to 1 Al and 2 Co; H to 1 Co; C to 1 Co", "bonds_to_the_slab_Å": {"Al1–Co(s)": [2.21, 2.6], "Al1–Al(s)": [2.81, 2.85], "C2–Co(s)": [2.09, 2.12], "C2–Al(s)": [2.34], "H4–Co(s)": [1.71], "C5–Co(s)": [2.16]}, "own_bonds_Å": {"C2–H3": 1.11, "C2–H4": 1.18, "Al1–C5": 2.46, "C2–C5": 1.45, "C5–H6": 1.1, "Al1–C7": 1.97, "C5–C7": 1.5, "C7–H8": 1.1, "C7–H9": 1.1}, "bader_charge_e": 0.33, "bader_charges_e": {"Al1": 1.51, "C2": -0.44, "H3": 0.01, "H4": 0.0, "C5": -0.17, "H6": 0.01, "C7": -0.63, "H8": 0.02, "H9": 0.03}, "work_function_eV": {"clean": 5.0, "with_it": 4.1}, "d_band_centre_of_the_bonded_atoms_when_clean_eV": -0.72, "largest_move_of_a_slab_atom_Å": 0.32, "wavenumbers_cm-1": "98 134 150 215 239 270 339 409 479 597 645 736 825 907 956 1022 1107 1172 1190 1312 1375 1394 2115 2845 2960 2973 3041", "poses_and_their_eV_above_it_on_the_structures_mesh": [["Al to 2 Al and 2 Co; C to 1 Al and 2 Co; H to 1 Co; C to 1 Co", 0.0], ["Al to 2 Al and 2 Co; C to 1 Al and 2 Co; H to 1 Co (×2)", 0.29], ["Al to 2 Al and 2 Co; C to 1 Co", 0.33], ["Al to 2 Al and 2 Co", 0.34], ["Al to 2 Al and 2 Co; C to 1 Al and 1 Co; H to 1 Co", 0.36]], "structure_Å": "Al1 0.00 0.00 1.81; C2 -1.60 -3.00 1.57; H3 -0.83 -3.62 2.08; H4 -2.62 -3.61 1.61; C5 -1.74 -1.70 2.17; H6 -2.77 -1.32 2.29; C7 -0.79 -1.15 3.20; H8 -0.05 -1.90 3.54; H9 -1.28 -0.69 4.06; Al(s) 1.39 -1.54 -0.08; Al(s) -1.97 0.84 -0.08; Co(s) -1.15 -1.58 0.10; Co(s) 0.54 0.82 -0.16; Al(s) -0.19 -3.87 -0.09; Co(s) -2.71 -3.73 -0.09"}, "run_times": ["a search for a fragment's poses with the learned potential PET-MAD (73 atoms): 749 s on 16 vCPUs (AMD EPYC).", "relaxations with a learned potential, and not DFT (73 atoms): 25 s on one shared H100.", "rev-vdW-DF2 relaxation of a slab, 6 runs (64 to 73 atoms): 17 to 113 s each on 16 vCPUs (AMD EPYC, Intel Xeon).", "rev-vdW-DF2 single point on a slab, with a search for lower electronic states, 3 runs (64 to 73 atoms): 11 to 448 s each on 16 vCPUs (AMD EPYC).", "r²SCAN+rVV10 single point on a slab, with a search for lower electronic states, 2 runs (64 to 73 atoms): 62 to 136 s each on 16 vCPUs (AMD EPYC).", "optB88-vdW single point on a slab, with a search for lower electronic states, 2 runs (64 to 73 atoms): 23 to 39 s each on 16 vCPUs (AMD EPYC).", "RPBE single point on a slab, with a search for lower electronic states, 2 runs (64 to 73 atoms): 15 to 30 s each on 16 vCPUs (AMD EPYC).", "rev-vdW-DF2 force constants of an adsorbate by finite differences in the DFT code, 2 runs (73 atoms): 334 to 416 s each on 16 vCPUs (AMD EPYC)."]}